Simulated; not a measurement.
{"formula": "YGaS3", "space_group": "Ama2", "property": "point defect", "of": {"defect": "Pm on Y's site"}, "method": {"name": "r²SCAN+rVV10 supercell at one k-point, searched from several starting structures in PBEsol, corrected for its size, and set against HSE06's band edges, with the 4f electrons of Pm held in the core, as many as Pm³⁺ has", "program": "VASP 6.6.1, with our DFT code for the band edges and the permittivity, and pydefect 0.10.1 for the correction", "known_error": "This sort of defect wasn't checked systematically, but donors' levels deeper than 0.1 eV were 0.4 eV from measured ones on average, and anion vacancies' 0.6 eV; any level at which the 4f shell of Pm gains or loses an electron is missing, and so is any charge that needs one, and localised holes were up to 0.8 eV too deep; formation energies were 0.5 eV off for Schottky and Frenkel pairs, nearly all in halides, and a like calculation of neutral oxygen vacancies was 0.8 eV off."}, "notes": ["Charges from +2 to −2 were calculated, in a supercell of 50 atoms whose images lie 10.0 Å apart. There, at one mean-value k-point, away from Γ, VASP relaxed 17 defect structures with PBEsol, and then, with r²SCAN+rVV10, the best at each charge that the defect held. A relaxation stops, often at its first step in the second functional, once it is predicted to gain under 4 meV more in the first or 8 meV in the second, and that gain is counted. One that runs out of steps may have up to 50 meV left. The size correction (after Kumagai and Oba) uses a static permittivity of 5.8 to 11.4 by axis.", "The 4f electrons of Pm are held in the core, so any band edge, level or trapping that they would bring is left out.", "The remaining notes are on the crystal's structure and ground state.", "The gap in r²SCAN+rVV10 is typically 20 to 30% too narrow, by our tests."], "caution": "Some of these results are doubtful; see the notes after them.", "values": {"host_band_gap_eV": 2.85, "stable_charges": [1, 0], "transition_levels": [{"charges": "+1/0", "above_valence_band_eV": 0.15, "below_conduction_band_eV": 2.7}], "formation_energy_with_fermi_level_at_valence_band_top_eV": {"+2": 0.37, "+1": 0.15, "0": 0.3}, "formation_energy_with_fermi_level_in_mid_gap_eV": 0.3, "growth_for_these_energies": {"favours_the_defect": "most", "chemical_potentials_from_elements_at_0_K_eV": {"Pm": -5.69, "Y": -5.71}, "in_equilibrium_with": ["the phases into which the crystal would decompose, in its place", "solid Y₃GaS₆ from the Materials Project", "solid Pm₃GaS₆ (structure by analogy)"]}, "unpaired_electrons_outside_4f_shells": {"+1": 1, "0": 0}}, "structure": {"cell": {"a": 3.861, "b": 20.722, "c": 6.328}, "sites": [["Y", "4b", 0.25, 0.1698, 0], ["Ga", "4b", 0.25, 0.3834, 0.0646], ["S", "4b", 0.25, 0.0713, 0.7063], ["S", "4b", 0.25, 0.2822, 0.2301], ["S", "4b", 0.25, 0.39, 0.7133]], "relaxed_in": "r²SCAN+rVV10", "starting_structure": "a calculated one from the Alexandria database"}, "ground_state": {"method": "r²SCAN+rVV10", "program": "our DFT code", "energy_above_hull_meV_per_atom": 63, "magnetic_order": "none"}, "notes_on_the_results": {"notes": ["Aligned by the mean electrostatic potential, HSE06's valence-band top lies 0.38 eV below r²SCAN+rVV10's, and its conduction-band bottom 0.24 eV above r²SCAN+rVV10's, whose gap is 2.22 eV with the supercell's settings. Unless it is said below, a deep level stays put while those edges move, so its depth changes by that edge's shift.", "At the level (+1/0) the hole is localised on a single S (one with 2 Ga and 1 Y neighbours). Its energy is taken from the orbital that it empties, in the distorted cell with that orbital filled, since r²SCAN would spread it out, and moves with the valence-band top from r²SCAN to HSE06. In our tests holes that spread this far over their neighbours came out 0.2 to 0.3 eV too deep in a cell of the usual size.", "At a charge of 0, it has 6 S at 2.72 to 2.84 Å, where Y had 6 S at 2.66 to 2.76 Å. At a charge of +1 the defect has the localised hole. 46% of its orbital is on one S, with 18% in all on two more S nearby. The first S's 2 bonds to Ga, of 2.33 Å, lengthen by 0.07 Å, and its bond to Y, of 2.77 Å, lengthens by 0.10 Å.", "At a charge of +2 it or the atoms near it can rearrange, but the best such structure that was found misses being stable by 0.22 eV where it comes nearest: it has 7 S at 2.70 to 3.03 Å, where Y had 6 S at 2.66 to 2.76 Å, and lies 1.0 Å off the site, and 3 S atoms have moved 0.8 to 1.0 Å off their sites, and two S have formed a bond of 2.11 Å.", "These energies put the crystal 63 meV per atom above its competing phases of other formulas, so it is taken as level with them, which narrows the chemical potentials' range or fixes them.", "These further numbers aren't settled. The distortion that traps the hole costs 0.53 eV, so that its light would peak at 2.16 eV.", "No growth is in equilibrium with so unstable a crystal. Its own atoms' chemical potentials are on average 0.06 eV higher than those that are used, and one element's may be many times that, which would shift the formation energies, but not the levels.", "At a charge of +1 the hole is no deeper than so loose a carrier can come out too deep, so it may not be localised at all. An electron that might trap itself beside it wasn't sought. Only the nearest neighbours are listed, so longer bonds may be left out. HSE06 often makes so wide a gap too narrow, by a few tenths of an eV or, in the widest, by over 2 eV, so levels may lie further from one edge or both than is given, and one just inside the true gap may be missed. The edges' error also passes into the formation energies of charged states, and of those with a shallow or localised carrier."]}, "run_times": {"this_property": ["Our DFT code, r²SCAN single point, 2 runs (10 atoms): 8 s (36 k-points) and 15 s (144 k-points) on 4 vCPUs (AMD EPYC).", "Our DFT code, r²SCAN single point with band energies, 2 runs (10 atoms, 36 k-points): 12 s (bands at 9 k-points) and 25 s (bands at 61 k-points) on 4 vCPUs (AMD EPYC).", "Our DFT code, HSE06 single point with band energies (10 atoms, 36 k-points, bands at 1 k-point): 29 s on 16 vCPUs (AMD EPYC).", "Our DFT code, r²SCAN single point with band energies (10 atoms, 72 k-points, bands at 4 k-points): 17 s on 4 vCPUs (Intel Xeon).", "Our DFT code, r²SCAN DFPT Γ-point phonons, permittivity and Born charges with their ground state (10 atoms, 60 k-points, further k-points of its own for the field's response): 22 s on 16 vCPUs (AMD EPYC).", "pydefect, finite-size charge corrections, 21 runs: 2 to 5 s each on 4 vCPUs, summing to 53 s.", "Its runs, timed or not, include those on the perfect crystal, and any on an element, but not those behind its hull of competing phases."]}}